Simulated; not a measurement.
{"formula": "LaYAs", "space_group": "I4/mmm", "property": "orbital make-up of the electronic states", "method": {"name": "r²SCAN+rVV10, with Löwdin's projections of the states", "program": "our DFT code", "known_error": "In our tests on 61 crystals, our DFT code and VASP agreed within 0.05 eV on a centre and 1 point on a share nine times in ten, but another choice of orbitals often changes a share by 10 to 60% of itself, and typically moves a centre by 0.1 eV, or by 0.3 for an early metal's d and 0.7 for a metal's p."}, "notes": ["Our DFT code projects the states on free atoms' orbitals, made orthogonal by Löwdin's method, and our own script averages over energy, so counts and shares are approximate.", "A shell's centre is the mean energy of the middle 80% of its filled states, over all its element's atoms, and its marks are the means around their 10% and 90% points. Its count includes its share of the bonds, so a formally empty shell has one too.", "Energies are from the Fermi level, and states are counted down to −12 eV, or −17 for La 5d, Y 4d, As 4s and As 4p. A shell may have gaps between its marks, so its centre is a mean and needn't be a level. Weight in a distant band can pull a mark far out, and the centre too.", "Densities of states are of both spins, and are converged to about 5%, except beside narrow peaks and in dips. Those at the Fermi level are averaged over about 0.1 eV, so beside a steep edge they take in its tail.", "The rest of the states lies in shells that aren't named, such as most elements' outer s, or in no orbital, as between the atoms. Most metals' empty p shells aren't projected on, so their neighbours' counts and shares take in part of that weight.", "The d shells of La and Y are wide enough to take in part of the neighbours' states, so their weight in the filled states and at the Fermi level can be too high.", "The f shell of La is empty in the free atom, so its count is mixed in from other states, and its weight in the filled states and at the Fermi level depends much on the projection."], "caution": "The crystal's structure or ground state is in some doubt; see the notes after the results.", "structure": {"cell": {"a": 4.267, "c": 16.905}, "sites": [["La", "4c", 0, 0.5, 0], ["Y", "4e", 0, 0, 0.182], ["As", "4e", 0, 0, 0.3544]], "relaxed_in": "r²SCAN+rVV10", "starting_structure": "a calculated one from the Alexandria database"}, "values": {"filled_shells": {"La 5d": {"electrons_per_atom": 2.5, "centre_eV": -1.85, "lower_mark_eV": null, "upper_mark_eV": -0.3}, "La 4f": {"electrons_per_atom": 0.2, "centre_eV": -1.25, "lower_mark_eV": -3.3, "upper_mark_eV": -0.2}, "Y 4d": {"electrons_per_atom": 2.0, "centre_eV": null, "lower_mark_eV": null, "upper_mark_eV": -0.2}, "As 4s": {"electrons_per_atom": 1.5, "centre_eV": -11.06, "lower_mark_eV": -11.3, "upper_mark_eV": -10.8}, "As 4p": {"electrons_per_atom": 3.8, "centre_eV": -3.14, "lower_mark_eV": -4.2, "upper_mark_eV": -2.3}}, "states_at_the_fermi_level_per_eV_per_atom": 0.69, "mean_states_per_eV_per_atom_in_ranges_from_the_fermi_level": {"−1.5 to 0 eV": 0.53, "−0.3 to 0 eV": 0.72, "0 to 0.3 eV": 0.83, "0 to 1.5 eV": 0.78}, "shares_at_the_fermi_level_percent": {"Y 4d": 42, "La 5d": 40, "La 4f": 7, "As 4p": 2, "the rest": 9}, "states_at_the_fermi_level_per_eV_per_atom_of_its_element": {"La 5d": 0.84, "La 4f": 0.14, "Y 4d": 0.86, "As 4s": 0.004, "As 4p": 0.047}}, "ground_state": {"method": "r²SCAN+rVV10", "program": "our DFT code", "energy_above_hull_meV_per_atom": 92, "magnetic_order": "ferromagnetic", "kind_of_order_is_decided_in_this_method": false}, "notes_on_the_results": {"notes": ["Part of Y 4d lies far down, among the s bands, which pull its lower mark down to −7.3 eV, and can pull its centre too, which comes out at −2.15 eV, so neither is given as a value.", "Part of La 5d lies far down, among the s bands, which pull its lower mark down to −6.5 eV, so that isn't given as a value.", "Within 1.5 eV of the Fermi level the density of states, per eV and atom and averaged over about 0.1 eV, is highest (1.26) at the upper end of that range. Within 1.5 eV of the Fermi level it is lowest (0.23) at the lower end of that range.", "The remaining notes are on the crystal's structure and ground state.", "The magnetic order is undecided, since a rougher run with opposed spins, which are slight within the atomic spheres, ended near or below parallel spins and wasn't followed up. DFT often gives a metal weak moments that the real one lacks, so this one's may not be real."]}, "run_times": {"this_property": ["Our DFT code, r²SCAN+rVV10 single point with density of states, 2 runs (6 atoms, 16×16×16 k-mesh for the density of states, spin-polarised): 38 s (9×9×9 k-mesh) and 2.4 min (13×13×13 k-mesh) on 16 vCPUs."]}}